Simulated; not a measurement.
{"formula": "CsLi2I3", "space_group": "P-4m2", "property": "refractive index and optical absorption", "method": {"name": "r²SCAN+rVV10 by independent particles, moved to HSE06's gap, without excitons, local fields, phonons or spin–orbit coupling", "program": "dft", "known_error": "In our tests on 54 crystals with direct gaps over 1.2 eV, it missed the refractive index measured below the gap by 3% on average, while Abbe numbers were about a quarter too high, and absorption near the edge was often only half the measured."}, "notes": ["If p, d or f levels of I form a band edge, spin–orbit coupling mixes them, which can shrink the spread between polarisations.", "The onsets rest on HSE06's gap, which is too narrow in such halides, and leave out excitons, which lower a real edge and so take back part of that error. In our tests on five, that gap lay from 1.5 eV under the measured edge of absorption to 0.3 above it.", "The remaining notes are on the crystal's structure and ground state.", "The gap of a halide in r²SCAN+rVV10 is typically 25 to 35% too narrow, by our tests.", "With spin–orbit coupling a gap in r²SCAN+rVV10 is usually too narrow, so it needn't be nearer the real one than the gap without."], "caution": "Some of these results are doubtful; see the notes after them.", "structure": {"cell": {"a": 4.529, "c": 10.781}, "sites": [["Cs", "1a", 0, 0, 0], ["Li", "2g", 0, 0.5, 0.356], ["I", "1d", 0, 0, 0.5], ["I", "2f", 0.5, 0.5, 0.2058]], "relaxed_in": "r²SCAN+rVV10", "starting_structure": "a calculated one from the Materials Project"}, "values": {"refractive_index_at_long_wavelengths": 1.82, "electronic_permittivity": 3.31, "refractive_index_at_589_nm": 1.86, "birefringence_at_long_wavelengths": 0.0, "birefringence_at_589_nm": 0.0, "abbe_number": 28, "onset_of_direct_absorption_at_1_per_μm_eV": 5.23, "onset_above_band_gap_eV": 0.08, "onset_of_direct_absorption_at_10_per_μm_eV": 5.89, "direct_absorption_at_589_nm_per_μm": 0, "efficiency_of_an_ideal_solar_cell_0.5_μm_thick_by_direct_absorption_percent": 0.0}, "ground_state": {"method": "r²SCAN+rVV10", "program": "dft", "energy_above_hull_meV_per_atom": 5, "magnetic_order": "none"}, "notes_on_the_results": {"notes": ["Every transition is moved up by 0.48 eV, which makes the least direct gap 5.15 eV, as in HSE06. That is also its band gap.", "The transition across r²SCAN+rVV10's least direct gap, at Γ, is allowed: its Kane energy 2|p|²/m is 1.68 eV, as a mean over polarisations (2.5 across c and 0.00 along c). That is summed over the 2 transitions within about 0.03 eV of the lowest. Another strong transition lies only 0.13 eV higher, and isn't counted.", "Some polarisation reaches 1 per μm at 5.20 eV, and at 5.36 eV all of them do, a spread of 0.16 eV. By axis, it is first reached at 5.20 eV across c and 5.36 eV along c.", "Up to 12 eV, the mean ε₂, smoothed by 0.1 eV, has peaks of 6.3 at 7.5 eV and 6.5 at 8.1 eV.", "Spin–orbit coupling, which is left out, narrows the least direct gap by 0.33 eV, and may move the onsets by as much."]}, "run_times": {"this_property": ["HSE06 single point with band energies (6 atoms, 32 k-points, bands at 1 k-point): 11 s on 16 vCPUs (Intel Xeon).", "r²SCAN+rVV10 single point with independent-particle optics (6 atoms, 72 k-points, 71 bands, k·p interpolation between the k-points): 42 s on 4 vCPUs (Intel Xeon).", "r²SCAN+rVV10 single point with independent-particle optics (6 atoms, 72 k-points, 1 k-point for the optics, 21 empty bands): 22 s on 4 vCPUs (Intel Xeon).", "Together these used 7.2 vCPU-minutes."]}}